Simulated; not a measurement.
{"material": "In(101) on InTaO₄(−111) (wolframite structure)", "family": "metal films on oxides and halides", "design": {"metal": "In(101)", "substrate": "InTaO4(-111)"}, "interface": "In(101) on InTaO₄(−111) (wolframite structure)", "metal_structure": "body-centred tetragonal", "model": "A clean film on a clean face, at 0 K. It is strained to a common cell with at least six of its atoms to a layer, and never to a smaller one or a multiple of that, even where the two lattices match, so it usually meets the face at many different sites. The work of adhesion is the work to part them, or twice the metal's surface energy if that is less. The contact angle follows from it by the Young–Dupré equation.", "method": "r²SCAN+rVV10 with PAW at 450 eV, in the DFT code. The learned potential PET-MAD searched for the face's reconstruction and the film's placing, and DFT relaxed the lowest that it found, with the ceramic's lower half held and the film's outer layers rigid. There is no dipole correction. Each material's crystal and surface energy, and an insulator's band edges, were calculated once beforehand, and aren't among this design's timed runs.", "check_against_measurements": {"summary": "The work of adhesion was compared with published wetting, mostly read at second hand (Harding 1970, Ogino 1973, Li 1992, Gladkikh 2015, and others). Nearly all is of liquid drops, whose works were divided by 0.78, the median ratio of the liquids' measured tensions to the calculated surface energies. On 46 pairs, changes were 0.73 J/m² off, against 0.84 for predicting none, but changes of substrate alone were no better than predicting none, and Fe, Co and Ni on silica came out about 1 J/m² too low. So the least change is supported only for a change of metal. A single contact angle, fitted to all pairs, does better, at 0.60. Pairs that reacted in the laboratory were left out, though some are allowed here, such as Ti on MgO. The angle was not scored, and the height and the barrier are unchecked. Three pairs that were found later, on Y₂O₃ and BaTiO₃, were missed by 0.4 to 0.6 J/m², and leave those figures nearly as they are. Only 16 of the listed crystals were compared, so the rest are unchecked, as are films of Sb, Bi and compounds.", "properties": {"work of adhesion": {"bar": "missed, with an error in a change of 0.73 J/m² where at most 0.45 was allowed, and 73% of signs right where 80% were needed", "least_change_taken_as_resolved": "0.8 J/m²"}}, "failed": {"a work of adhesion's change between two substrates": "an error in a change of 0.68 J/m², against a bar of 0.45 and 0.60 for predicting no change"}}, "warnings": ["There is no Hubbard U, and no spin unless the metal is a magnet, so electrons that pass to the oxide's cations are poorly described."], "caution": "Some of these results are doubtful; see the notes after them.", "work_of_adhesion_J_per_m2": 0.76, "work_to_part_J_per_m2": 0.76, "work_to_part_before_sides_relax_J_per_m2": 1.32, "work_to_part_by_PET_MAD_J_per_m2": 0.41, "given_back_as_sides_relax_J_per_m2": {"film": 0.21, "ceramic": 0.36}, "contact_angle_degrees": 63, "metal_surface_energy_J_per_m2": 0.52, "ceramic_surface_energy_mean_of_both_faces_J_per_m2": 1.31, "first_layer_above_highest_ceramic_atom_angstrom": 2.21, "first_layer_to_nearest_ceramic_atom": {"In–O": {"least_angstrom": 2.32, "mean_angstrom": 2.86, "film_atoms": 10, "film_atoms_near_the_least": 6, "near_means_within_angstrom": 0.35}, "In–Ta": {"least_angstrom": 3.68, "mean_angstrom": 4.02, "film_atoms": 10, "film_atoms_near_the_least": 7, "near_means_within_angstrom": 0.35}, "In–In": {"least_angstrom": 2.83, "mean_angstrom": 3.83, "film_atoms": 10, "film_atoms_near_the_least": 2, "near_means_within_angstrom": 0.35}}, "in_the_top_angstrom_of_a_cell_of_the_bare_face": "5 O, 1 In and 1 Ta", "area_angstrom2": 94.8, "film_principal_strains": [0.0465, -0.0461], "angle_as_laid_between_film_shortest_in_plane_bond_and_face_shortest_repeat_degrees": 61.3, "k_mesh": [4, 2, 1], "electron_barrier_with_HSE06_edges_eV": 1.7, "ceramic_HSE06_gap_on_its_mesh_eV": 5.46, "barrier_range_over_the_middle_atoms_eV": 1.22, "barrier_definition": "The bulk's HSE06 conduction edge, lined up on the electrostatic potential at the slab's middle atoms, less the slab's r²SCAN+rVV10 Fermi level. The range is the span of those atoms' line-ups. That span is between single sites of a thin, relaxed slab, and isn't the mean's error. In 173 test designs the innermost atoms alone moved the mean by at most about 0.25 eV.", "bulk_HSE06_and_r2SCAN_edges_seconds_on_16_CPUs": 35, "crystals": ["InTaO₄ is indexed in P2/c, with a = 4.831 Å, b = 5.777 Å, c = 5.155 Å, β = 91.3°, as DFT relaxed it. It started from the Crystallography Open Database's entry 4329321, which PET-MAD relaxed first."], "structure_relaxed_by_PET_MAD": {"cell_angstrom": [[6.984, 0.0, 0.0], [-0.463, 13.577, 0.0], [0.0, 0.0, 29.898]], "elements": ["O", "O", "O", "O", "O", "O", "Ta", "Ta", "In", "In", "O", "O", "O", "O", "In", "In", "Ta", "Ta", "O", "O", "O", "O", "O", "O", "O", "O", "O", "O", "O", "O", "Ta", "Ta", "In", "In", "O", "O", "O", "O", "In", "In", "Ta", "Ta", "O", "O", "O", "O", "O", "O", "O", "O", "O", "O", "O", "O", "Ta", "Ta", "In", "In", "O", "O", "O", "O", "In", "In", "Ta", "Ta", "O", "O", "O", "O", "O", "O", "In", "In", "In", "In", "In", "In", "In", "In", "In", "In", "In", "In", "In", "In", "In", "In", "In", "In", "In", "In", "In", "In", "In", "In", "In", "In", "In", "In", "In", "In", "In", "In", "In", "In", "In", "In", "In", "In", "In", "In"], "positions_angstrom": [[2.484, 6.202, 5.5], [5.744, 12.99, 5.5], [5.184, 6.276, 5.596], [1.46, 13.064, 5.596], [4.299, 1.535, 5.775], [0.575, 8.324, 5.775], [3.943, 5.149, 6.405], [0.22, 11.937, 6.405], [2.311, 1.454, 6.328], [5.572, 8.243, 6.328], [0.225, 1.997, 6.345], [3.486, 8.785, 6.345], [2.502, 3.676, 6.33], [5.763, 10.464, 6.33], [0.495, 4.12, 6.86], [3.756, 10.909, 6.86], [5.697, 0.797, 6.675], [1.973, 7.585, 6.675], [5.365, 4.07, 7.223], [1.641, 10.859, 7.223], [0.668, 6.115, 7.552], [3.928, 12.903, 7.552], [3.471, 6.26, 7.814], [-0.253, 13.048, 7.814], [2.533, 1.274, 8.457], [5.794, 8.063, 8.457], [5.326, 1.378, 8.598], [1.603, 8.167, 8.598], [0.694, 3.434, 8.888], [3.955, 10.223, 8.888], [0.236, 6.75, 9.385], [3.497, 13.539, 9.385], [5.59, 3.337, 9.397], [1.867, 10.125, 9.397], [3.507, 3.83, 9.545], [-0.217, 10.619, 9.545], [5.812, 5.528, 9.686], [2.088, 12.317, 9.686], [3.686, 6.019, 9.89], [-0.027, 12.814, 9.896], [2.1, 2.596, 9.844], [5.366, 9.384, 9.837], [1.598, 5.953, 10.458], [4.866, 12.75, 10.464], [0.712, 1.193, 10.678], [3.963, 7.981, 10.643], [3.497, 1.313, 10.792], [-0.23, 8.109, 10.793], [5.879, 3.176, 11.454], [2.148, 9.981, 11.46], [1.658, 3.246, 11.692], [4.906, 10.045, 11.674], [3.975, 5.326, 11.971], [0.28, 12.12, 11.99], [0.322, 1.863, 12.512], [3.583, 8.646, 12.466], [1.842, 5.209, 12.608], [5.114, 12.033, 12.586], [-0.327, 5.788, 12.881], [2.969, 12.57, 12.925], [5.809, 0.718, 12.872], [2.072, 7.542, 12.822], [3.714, 1.173, 12.866], [-0.004, 7.995, 12.875], [5.358, 4.356, 12.806], [1.654, 11.139, 12.836], [1.696, 1.114, 13.56], [4.959, 7.911, 13.514], [4.127, 3.125, 13.699], [0.393, 9.975, 13.763], [6.835, 3.249, 13.794], [3.109, 10.001, 13.806], [8.097, 14.518, 15.908], [7.55, 7.412, 16.536], [8.657, 11.797, 16.814], [11.908, 13.953, 16.367], [6.448, 17.101, 16.107], [9.24, 5.326, 15.402], [10.077, 9.337, 16.013], [5.812, 11.03, 15.144], [10.414, 16.551, 15.996], [4.801, 6.826, 15.65], [7.632, 16.225, 19.066], [6.32, 10.159, 17.887], [9.485, 13.756, 19.04], [4.361, 16.285, 19.064], [6.626, 5.443, 18.997], [8.477, 8.384, 19.195], [10.599, 10.856, 19.125], [6.129, 13.11, 19.013], [9.899, 5.239, 18.48], [4.668, 7.797, 18.904], [5.978, 15.518, 21.699], [5.465, 10.087, 21.699], [7.467, 12.802, 21.699], [9.47, 15.518, 21.699], [4.951, 4.656, 21.699], [6.954, 7.371, 21.699], [8.957, 10.087, 21.699], [10.96, 12.802, 21.699], [8.444, 4.656, 21.699], [10.446, 7.371, 21.699], [7.816, 14.7, 24.398], [7.303, 9.27, 24.398], [9.306, 11.985, 24.398], [4.324, 14.7, 24.398], [6.327, 17.416, 24.398], [8.793, 6.554, 24.398], [10.795, 9.27, 24.398], [5.814, 11.985, 24.398], [9.819, 17.416, 24.398], [5.3, 6.554, 24.398]]}, "structure_relaxed_by_DFT": {"cell_angstrom": [[6.984, 0.0, 0.0], [-0.463, 13.577, 0.0], [0.0, 0.0, 29.898]], "elements": ["O", "O", "O", "O", "O", "O", "Ta", "Ta", "In", "In", "O", "O", "O", "O", "In", "In", "Ta", "Ta", "O", "O", "O", "O", "O", "O", "O", "O", "O", "O", "O", "O", "Ta", "Ta", "In", "In", "O", "O", "O", "O", "In", "In", "Ta", "Ta", "O", "O", "O", "O", "O", "O", "O", "O", "O", "O", "O", "O", "Ta", "Ta", "In", "In", "O", "O", "O", "O", "In", "In", "Ta", "Ta", "O", "O", "O", "O", "O", "O", "In", "In", "In", "In", "In", "In", "In", "In", "In", "In", "In", "In", "In", "In", "In", "In", "In", "In", "In", "In", "In", "In", "In", "In", "In", "In", "In", "In", "In", "In", "In", "In", "In", "In", "In", "In", "In", "In", "In", "In"], "positions_angstrom": [[2.484, 6.202, 5.5], [5.744, 12.99, 5.5], [5.184, 6.276, 5.596], [1.46, 13.064, 5.596], [4.299, 1.535, 5.775], [0.575, 8.324, 5.775], [3.943, 5.149, 6.405], [0.22, 11.937, 6.405], [2.311, 1.454, 6.328], [5.572, 8.243, 6.328], [0.225, 1.997, 6.345], [3.486, 8.785, 6.345], [2.502, 3.676, 6.33], [5.763, 10.464, 6.33], [0.495, 4.12, 6.86], [3.756, 10.909, 6.86], [5.697, 0.797, 6.675], [1.973, 7.585, 6.675], [5.365, 4.07, 7.223], [1.641, 10.859, 7.223], [0.668, 6.115, 7.552], [3.928, 12.903, 7.552], [3.471, 6.26, 7.814], [-0.253, 13.048, 7.814], [2.533, 1.274, 8.457], [5.794, 8.063, 8.457], [5.326, 1.378, 8.598], [1.603, 8.167, 8.598], [0.694, 3.434, 8.888], [3.955, 10.223, 8.888], [0.236, 6.75, 9.385], [3.497, 13.539, 9.385], [5.59, 3.337, 9.397], [1.867, 10.125, 9.397], [3.507, 3.83, 9.545], [-0.217, 10.619, 9.545], [5.812, 5.528, 9.686], [2.088, 12.317, 9.686], [3.679, 6.009, 9.918], [-0.032, 12.801, 9.925], [2.094, 2.6, 9.862], [5.358, 9.386, 9.858], [1.585, 5.946, 10.448], [4.854, 12.746, 10.458], [0.706, 1.19, 10.654], [3.957, 7.979, 10.622], [3.494, 1.308, 10.782], [-0.23, 8.104, 10.787], [5.873, 3.164, 11.439], [2.137, 9.968, 11.455], [1.655, 3.234, 11.676], [4.895, 10.032, 11.657], [3.973, 5.31, 11.961], [0.281, 12.106, 11.985], [0.308, 1.842, 12.507], [3.576, 8.623, 12.467], [1.85, 5.178, 12.672], [5.113, 12.018, 12.643], [-0.332, 5.772, 12.879], [2.953, 12.554, 12.93], [5.796, 0.702, 12.854], [2.072, 7.514, 12.81], [3.694, 1.139, 12.872], [-0.003, 7.948, 12.888], [5.35, 4.336, 12.801], [1.643, 11.118, 12.84], [1.678, 1.104, 13.55], [4.955, 7.896, 13.506], [4.123, 3.088, 13.667], [0.383, 9.936, 13.748], [6.832, 3.226, 13.766], [3.104, 9.969, 13.789], [8.036, 14.604, 15.944], [7.608, 7.423, 16.5], [8.731, 11.868, 16.732], [11.894, 13.911, 16.355], [6.387, 17.194, 16.119], [9.291, 5.263, 15.476], [10.073, 9.318, 16.044], [5.773, 10.886, 15.157], [10.42, 16.52, 15.976], [4.834, 6.802, 15.67], [7.55, 16.172, 19.05], [6.386, 10.221, 17.943], [9.553, 13.806, 18.99], [4.347, 16.355, 19.017], [6.638, 5.498, 19.016], [8.491, 8.395, 19.178], [10.588, 10.88, 19.111], [6.19, 13.081, 18.972], [9.844, 5.268, 18.586], [4.665, 7.849, 18.877], [5.975, 15.517, 21.672], [5.462, 10.086, 21.672], [7.464, 12.801, 21.672], [9.467, 15.517, 21.672], [4.948, 4.655, 21.672], [6.951, 7.37, 21.672], [8.954, 10.086, 21.672], [10.957, 12.801, 21.672], [8.441, 4.655, 21.672], [10.443, 7.37, 21.672], [7.813, 14.699, 24.371], [7.3, 9.269, 24.371], [9.303, 11.984, 24.371], [4.321, 14.699, 24.371], [6.324, 17.415, 24.371], [8.79, 6.553, 24.371], [10.792, 9.269, 24.371], [5.811, 11.984, 24.371], [9.816, 17.415, 24.371], [5.297, 6.553, 24.371]]}, "notes_on_the_results": {"warnings": ["The first layer's atoms have moved sideways against one another by 0.8 Å in rms, so that layer has turned or rearranged under the rest of the film, and the results are for that structure. In PET-MAD this placing takes 0.41 J/m² to part, against a median of 0.39 for all 16.", "Relaxed from where they part, the two sides would give 0.81 J/m². The work to part is less, since a side lies lower when it's relaxed as it was first made."]}, "run_times": ["search of a film's placings with PET-MAD (112 atoms): 145 s on 16 vCPUs (AMD EPYC).", "r²SCAN+rVV10 relaxation of a slab, 5 runs (40 to 112 atoms): 58 to 936 s each on 16 vCPUs (AMD EPYC, Intel Xeon).", "r²SCAN+rVV10 levels of a slab (112 atoms): 146 s on 16 vCPUs (Intel Xeon)."]}